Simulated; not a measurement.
{"what": "Modifying a surface, as before an etch: added Br, on bare Ag(111)", "coverage": "12 Br atoms in the cell, which is 13.9 per nm², or 1 for each (1×1) cell of the unreconstructed face", "series": "The coverage changes, through 1, 3, 4, 6, 9 and 12 in the cell.", "method": "Plane-wave PAW DFT in our DFT code, with a smooth cutoff centred on 570 eV, a shifted 4×4 mesh, a dipole correction, and Gaussian smearing of 0.2 eV, extrapolated to zero. Slabs and gases were relaxed in r²SCAN+rVV10. RPBE and rev-vdW-DF2 are single points on the r²SCAN+rVV10 structures and lattice, and of those only rev-vdW-DF2 has dispersion. The cell keeps the untreated lattice, so a modified layer can be strained. Energies have no zero-point, thermal or spin–orbit terms, and none is a barrier. Each slab's energy had a search for lower electronic states, spin-polarised ones included. Each gas is the lowest of a few shapes, in each functional's own lowest spin, which needn't be the measured ground state.", "starting_surface": "Ag₆₀, over 86.3 Å². The slab was cut from the bulk crystal, with 5 atomic layers. The lowest 2 are held at the bulk's places.", "search": "Basin hopping with short anneals, on the learned potentials PET-MAD-XS and PET-MAD-S (1.6), which have no spin, tried 23,752 structures, with the added atoms on the surface, in its bonds and beneath it. From the lowest, 200 more were tried on another learned potential. In at least one round the lowest there didn't count, as part of its layer had come off or stood too high. The lowest structures on like materials, at a lower coverage (repeated at other sites) and with other added elements were also tried here, first on a learned potential. The surface's own atoms could move, but none was added or lost. A structure didn't count if a molecule had come off, if two like added atoms had bonded, if one lay among the held atoms, or if it stood over 6 Å above the starting top. As that limit had refused lower structures here, a last search of 3,770 more, and then on the other potential, allowed 9 Å. DFT calculated 25 of them and relaxed 18, with PET-MAD-S choosing the optimiser's steps. DFT ranked them without spin, apart from the few that had a search for lower states. The lowest in this cell needn't be the real surface's form, nor one that it can reach.", "known_errors": "This kind's check against measurements passed for structures, and missed for energies and levels. In r²SCAN+rVV10, 25 bond lengths of adatoms on metals, Si and Ge were off by a mean 1.3% (0.03 Å), and the commonest site was right in all 30 layers, though for I on Ni(100) the lowest structure was a rebuilt one, and not the measured overlayer. It overbound H, O, Cl and I on metals by a mean 12% of the bond to the free atom (0.41 eV in 14 cases, against a mark of 8%), and by 28% in the four with a halogen. On those 14, rev-vdW-DF2 erred by 12% and RPBE by 5%. They take the lowest calculated coverage, which can be below the measured one. In r²SCAN+rVV10, eight changes of a work function, ionisation energy or electron affinity were off by a mean 38% (0.51 eV, against a mark of 25%), and 11 of 12 measured signs were right. The largest error was 87% (2.6 eV), for O on diamond, where the search found a rebuilt layer that the real surface needn't have. Against nine measured enthalpies of reactions among main-group gases, the bare electronic energies were off by a mean 2% (0.16 eV) in r²SCAN+rVV10, 8% in RPBE, 5% in rev-vdW-DF2 and 2% in HSE06. Against four of tungsten's fluorides, which also lack spin–orbit coupling, r²SCAN+rVV10 overbound by a mean 7% (0.9 eV). Removal energies haven't been checked against measurements, and aren't etch rates. They can jump by several eV between coverages, with how well the hole heals. Of about 1,600 whose remaining atoms another calculation also reached, a fifth were over 10% lower with the rest in its lowest known form. RPBE's removal energies can be far below the others'. In one test each on Si, TiN and HfO₂, relaxing the slabs in RPBE at its own volume raised them by 1, 5 and 19% (up to 0.65 eV), which closed under a fifth of that difference. A second search, twice as hard and from another seed, ended over 0.05 eV a cell above or below the first in 3 of 78 plain overlayers, and in 33 of 76 rebuilt layers. Those 33 differed by a median 3% of the mean reaction energy (0.04 eV), and four by over 10%. On the same structures and one k-point, VASP differed from our DFT code by a mean 0.7% in both 173 reaction energies (0.01 eV) and 100 removal energies (0.03 eV). Lower structures can still have been missed. A rebuilt layer's shift of levels depends on the structure that its search ended in, which all the methods share. In 76 such layers a second search moved it by a mean 22% (0.24 eV) in r²SCAN+rVV10, and by up to 2 eV, with a change of sign. It moved 78 plain overlayers' shifts by a mean 4%, and seven of those by 0.05 to 0.5 eV. ", "lowest_structure_in_r²SCAN+rVV10": "Back bonds broken in the cell: 44. Added atoms that lie beneath a neighbour: 9. Atoms other than H, N, O, S and halogens that lie over 1.2 Å from the starting places that they best match: 7 Ag (up to 5.9 Å; 7 lifted by over 1.5 Å, and at most 5.3). New bonds among the surface's own atoms: 2 Ag–Ag.", "reaction_energies_eV (negative is downhill)": [{"reaction": "1/2 Br₂(g) → Br(surface)", "mean_from_the_starting_surface": {"r²SCAN+rVV10": -1.36, "RPBE": -0.78, "rev-vdW-DF2": -1.1}, "methods_on_its_sign": "they agree", "mean_from_9_to_12_in_the_cell": {"r²SCAN+rVV10": -1.14, "RPBE": -0.71, "rev-vdW-DF2": -0.89}}, {"reaction": "Br(g) → Br(surface)", "mean_from_the_starting_surface": {"r²SCAN+rVV10": -2.53, "RPBE": -1.9, "rev-vdW-DF2": -2.35}, "methods_on_its_sign": "they agree"}, {"reaction": "HBr(g) → Br(surface) + 1/2 H₂(g)", "mean_from_the_starting_surface": {"r²SCAN+rVV10": -0.84, "RPBE": -0.3, "rev-vdW-DF2": -0.66}, "methods_on_its_sign": "they agree"}], "taking_off_an_atom": {"about": "The energy to take one atom of the surface into the gas, alone or with ligands from within 5 Å. PET-MAD-S ranked up to 12 unlike atoms that have enough within that reach, mostly with only their own and the nearest others, and DFT relaxed what the easiest of those left behind. That had no further search, so each value is an upper bound on its reaction's energy in this cell. A lone atom was taken from a modified site. Bonds and moves are net changes, since a like atom can drop into the hole. Only these products were tried.", "from_this_surface": [{"leaves_as": "Ag(g)", "its_unpaired_electrons_in_r²SCAN+rVV10": 1, "energy_eV": {"r²SCAN+rVV10": 3.59, "RPBE": 2.29, "rev-vdW-DF2": 3.05}, "methods_on_the_sign": "they agree", "bonds_cut": {"Ag–Ag": 1, "Ag–Br": 5}, "atoms_tried": 7, "largest_move_of_the_rest_Å": 0.48, "with_the_rest_in_its_lowest_known_form": {"about": "Another calculation reached a lower structure of the remaining atoms, by taking Ag off the surface with added Br (12 in the cell), in another structure of that surface. Getting there from this one may take several hops, which weren't calculated.", "energy_eV": {"r²SCAN+rVV10": 3.29, "RPBE": 2.25, "rev-vdW-DF2": 2.82}}}, {"leaves_as": "AgBr(g)", "its_unpaired_electrons_in_r²SCAN+rVV10": 0, "energy_eV": {"r²SCAN+rVV10": 2.62, "RPBE": 0.79, "rev-vdW-DF2": 2.08}, "methods_on_the_sign": "they agree", "bonds_cut": {"Ag–Ag": 3, "Ag–Br": 5}, "net_bonds_gained_by_the_rest": {"Ag–Ag": 1}, "its_ligands": "It had 1 of its 1 ligand already.", "atoms_tried": 7, "largest_move_of_the_rest_Å": 2.09}], "from_the_starting_surface": [{"leaves_as": "Ag(g)", "its_unpaired_electrons_in_r²SCAN+rVV10": 1, "energy_eV": {"r²SCAN+rVV10": 3.88, "RPBE": 2.57, "rev-vdW-DF2": 3.41}, "methods_on_the_sign": "they agree", "bonds_cut": {"Ag–Ag": 9}, "atoms_tried": 1, "largest_move_of_the_rest_Å": 0.06}]}, "the_modified_layer": {"about": "All in r²SCAN+rVV10, as means over each group. For the surface's own atoms, two numbers are the values before and after the modification. Bonds are judged by distance. A back bond joins two of the starting surface's atoms, other than H and terminal groups, and counts as broken once it's 25% longer or another atom has gone into it. ICOHP (more negative for a stronger covalent bond, and not a bond energy) and the bond order ICOBI come from our DFT code's own, still provisional projection, and compare only between bonds of the same elements. Bader's charges are left out where their basins are in doubt. Löwdin's depend on the projection, and show only trends.", "added_atoms": [{"atoms": "4 Br, bonded to 4 Ag, with at least one of those over 0.6 Å above it", "height_over_those_Å": 0.07, "Bader_charge_e": -0.48, "Löwdin_charge_e": -0.49, "Br–Ag": {"length_Å": 2.775, "range_Å": [2.62, 3.02], "ICOHP_eV": -0.87, "ICOBI": 0.15}}, {"atoms": "3 Br, bonded to 5 Ag, with at least one of those over 0.6 Å above it", "height_over_those_Å": 0.77, "Bader_charge_e": -0.47, "Löwdin_charge_e": -0.49, "Br–Ag": {"length_Å": 2.886, "range_Å": [2.64, 3.07], "ICOHP_eV": -0.64, "ICOBI": 0.11}}, {"atoms": "2 Br, bonded to 3 Ag", "height_over_those_Å": 1.39, "Bader_charge_e": -0.43, "Löwdin_charge_e": -0.43, "Br–Ag": {"length_Å": 2.665, "range_Å": [2.58, 2.74], "ICOHP_eV": -1.24, "ICOBI": 0.26}}, {"atoms": "1 Br, bonded to 4 Ag", "height_over_those_Å": 1.03, "Bader_charge_e": -0.49, "Löwdin_charge_e": -0.5, "Br–Ag": {"length_Å": 2.757, "range_Å": [2.67, 2.86], "ICOHP_eV": -0.92, "ICOBI": 0.17}}, {"atoms": "1 Br, bonded to 6 Ag, with at least one of those over 0.6 Å above it", "height_over_those_Å": 0.66, "Bader_charge_e": -0.46, "Löwdin_charge_e": -0.48, "Br–Ag": {"length_Å": 2.935, "range_Å": [2.77, 3.11], "ICOHP_eV": -0.52, "ICOBI": 0.09}}, {"atoms": "1 Br, bonded to 3 Ag, with at least one of those over 0.6 Å above it", "height_over_those_Å": 0.58, "Bader_charge_e": -0.43, "Löwdin_charge_e": -0.43, "Br–Ag": {"length_Å": 2.653, "range_Å": [2.58, 2.75], "ICOHP_eV": -1.27, "ICOBI": 0.25}}], "lowest_and_highest_added_atom_over_the_starting_top_Å": [-0.04, 5.84], "mean_distance_to_the_nearest_like_added_atom_Å": {"Br": 3.8}, "the_surface's_atoms": [{"atoms": "7 Ag, bonded to 1 Br of the added atoms", "rise_Å": -0.01, "Bader_charge_e": [0.02, 0.08], "change_of_Löwdin_charge_e": 0.06, "back_bonds_an_atom": {"before": 12.0, "kept": 9.7, "broken": 2.3}, "kept_back_bonds": {"to": "Ag", "length_Å": [2.88, 2.878], "ICOHP_eV": [-0.61, -0.61], "ICOBI": [0.084, 0.091]}}, {"atoms": "1 Ag, bonded to 2 Br of the added atoms", "rise_Å": -0.05, "Bader_charge_e": [-0.02, 0.27], "change_of_Löwdin_charge_e": 0.3, "back_bonds_an_atom": {"before": 9.0, "kept": 6.0, "broken": 3.0}, "kept_back_bonds": {"to": "Ag", "length_Å": [2.88, 2.872], "ICOHP_eV": [-0.6, -0.64], "ICOBI": [0.095, 0.105]}}, {"atoms": "4 Ag, bonded to 3 Br of the added atoms", "rise_Å": -0.05, "Bader_charge_e": [-0.02, 0.29], "change_of_Löwdin_charge_e": 0.32, "back_bonds_an_atom": {"before": 9.0, "kept": 6.0, "broken": 3.0}, "kept_back_bonds": {"to": "Ag", "length_Å": [2.88, 2.899], "ICOHP_eV": [-0.6, -0.62], "ICOBI": [0.094, 0.102]}}, {"atoms": "1 lifted Ag, bonded to 3 Br of the added atoms", "rise_Å": 5.29, "Bader_charge_e": [-0.02, 0.43], "change_of_Löwdin_charge_e": 0.45, "back_bonds_an_atom": {"before": 9.0, "kept": 1.0, "broken": 8.0, "new": {"Ag": 2.0}}, "kept_back_bonds": {"to": "Ag", "length_Å": [2.882, 2.946], "ICOHP_eV": [-0.67, -0.36], "ICOBI": [0.108, 0.055]}}, {"atoms": "4 lifted Ag, bonded to 4 Br of the added atoms", "rise_Å": 3.73, "Bader_charge_e": [-0.02, 0.47], "change_of_Löwdin_charge_e": 0.47, "back_bonds_an_atom": {"before": 9.0, "kept": 1.8, "broken": 7.2, "new": {"Ag": 0.5}}, "kept_back_bonds": {"to": "Ag", "length_Å": [2.883, 3.001], "ICOHP_eV": [-0.67, -0.37], "ICOBI": [0.11, 0.057]}}, {"atoms": "2 lifted Ag, bonded to 5 Br of the added atoms", "rise_Å": 2.22, "Bader_charge_e": [-0.02, 0.51], "change_of_Löwdin_charge_e": 0.49, "back_bonds_an_atom": {"before": 9.0, "kept": 1.5, "broken": 7.5}, "kept_back_bonds": {"to": "Ag", "length_Å": [2.882, 3.104], "ICOHP_eV": [-0.67, -0.29], "ICOBI": [0.111, 0.041]}}], "broken_back_bonds_in_the_cell": 44}, "levels_eV": {"work_function_before_and_after": {"r²SCAN+rVV10": [4.5, 5.9], "RPBE": [4.26, 5.57], "rev-vdW-DF2": [4.74, 5.87]}, "its_change": {"r²SCAN+rVV10": 1.4, "RPBE": 1.31, "rev-vdW-DF2": 1.13}}, "other_structures": {"others_that_r²SCAN+rVV10_relaxed_to_within_0.01_to_0.2_eV_a_cell": 3, "some_with_other_sites_or_bonds (which needn't be the next lowest)": [{"r²SCAN+rVV10_energy_above_this_one_eV_a_cell": 0.04, "added_atoms": "4 Br bonded to 5 Ag, with at least one of those over 0.6 Å above it; 3 Br bonded to 3 Ag; 3 Br bonded to 4 Ag, with at least one of those over 0.6 Å above it; 1 Br bonded to 3 Ag, with at least one of those over 0.6 Å above it; 1 Br bonded to 4 Ag. Broken bonds of the surface's own: 45. New ones: 2."}, {"r²SCAN+rVV10_energy_above_this_one_eV_a_cell": 0.24, "added_atoms": "5 Br bonded to 3 Ag; 3 Br bonded to 4 Ag, with at least one of those over 0.6 Å above it; 2 Br bonded to 5 Ag, with at least one of those over 0.6 Å above it; 1 Br bonded to 3 Ag, with at least one of those over 0.6 Å above it; 1 Br bonded to 6 Ag. Broken bonds of the surface's own: 47. New ones: 1."}, {"r²SCAN+rVV10_energy_above_this_one_eV_a_cell": 0.28, "added_atoms": "4 Br bonded to 4 Ag, with at least one of those over 0.6 Å above it; 3 Br bonded to 3 Ag; 1 Br bonded to 3 Ag, with at least one of those over 0.6 Å above it; 1 Br bonded to 4 Ag; 1 Br bonded to 5 Ag, with at least one of those over 0.6 Å above it; 1 Br bonded to 6 Ag; 1 Br bonded to 6 Ag, with at least one of those over 0.6 Å above it. Broken bonds of the surface's own: 47. New ones: 1."}]}, "structure": {"about": "Relaxed in r²SCAN+rVV10, in Cartesian Å, and without its 36 deepest atoms.", "cell": [[9.985, 0.0, 0.0], [-4.993, 8.648, 0.0], [0.0, 0.0, 29.0]], "added": ["Br 8.86 0.11 17.23", "Br 0.64 4.85 16.84", "Br -2.99 6.58 15.53", "Br 3.35 1.69 15.34", "Br 6.87 2.75 15.31", "Br 3.41 5.24 13.70", "Br 0.47 7.55 13.46", "Br 9.62 0.17 13.45", "Br -0.07 3.92 12.39", "Br 6.34 2.73 11.61", "Br -2.92 6.43 11.50", "Br 2.71 1.48 11.36"], "others": ["Ag -0.71 2.66 16.68", "Ag 1.12 0.60 16.03", "Ag 7.26 0.06 15.03", "Ag -1.11 4.84 14.74", "Ag 1.41 3.36 14.70", "Ag 6.09 4.76 13.68", "Ag -2.27 8.35 13.55", "Ag 1.58 5.83 11.40", "Ag 4.15 7.12 11.39", "Ag 1.67 8.64 11.34", "Ag 3.93 4.18 11.33", "Ag -0.80 1.53 11.25", "Ag 0.81 4.30 9.09", "Ag -1.64 5.75 9.08", "Ag 5.80 4.33 9.08", "Ag -1.64 8.63 9.07", "Ag 3.28 5.76 9.06", "Ag 3.32 8.63 9.05", "Ag 0.82 7.19 9.04", "Ag 5.81 7.20 9.04", "Ag 5.83 1.43 9.01", "Ag 0.83 1.42 9.01", "Ag -1.66 2.89 9.00", "Ag 3.31 2.89 8.95"]}, "run_times": ["r²SCAN+rVV10 relaxation of the starting surface in our DFT code, with other functionals' single points (60 atoms): 1,035 s on 16 vCPUs (AMD EPYC).", "r²SCAN+rVV10 relaxations of a gas in our DFT code, with other functionals' single points, 6 runs (1 to 2 atoms): 29 to 625 s each on 8 vCPUs (AMD EPYC).", "relaxations with the treatment undone, on the learned potential PET-MAD-S (1.6): 23 s on 32 vCPUs (AMD EPYC 9755).", "r²SCAN+rVV10 relaxations of the surfaces that products leave behind, in our DFT code, with other functionals' single points, 2 runs (59 to 71 atoms): 558 to 4,308 s each on 32 vCPUs (AMD EPYC, AMD EPYC 9755).", "basin hopping on the learned potentials PET-MAD-XS and PET-MAD-S (1.6), 3 runs (72 atoms): 849 to 1,604 s each on 16 vCPUs (AMD EPYC, Intel Xeon).", "random changes to structures, with no calculation, 2 runs: 3 to 6 s each on 4 vCPUs (AMD EPYC, AMD EPYC 9755).", "relaxations with a learned potential, and not DFT, 6 runs (72 atoms): 2 to 43 s each on one shared H100.", "r²SCAN+rVV10 relaxations of a coverage's candidates in our DFT code, with other functionals' single points, 2 runs (72 atoms): 4,135 to 6,381 s each on 32 vCPUs (AMD EPYC, AMD EPYC 9755)."]}